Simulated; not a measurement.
{"formula": "TlErS2", "space_group": "R-3m", "property": "band gap", "method": {"name": "HSE06, without phonons or spin–orbit coupling, but for the values that name the coupling", "program": "our DFT code", "known_error": "In our tests on six semiconductors with 4f electrons in the core, HSE06's gap was narrower than the measured one, mostly an edge of absorption, by 0.35 eV on average and by up to 0.6."}, "notes": ["Real 4f levels can lie within the gap, and absorb light below it.", "Coordinates of k are in the reciprocal axes of the conventional cell.", "The remaining notes are on the crystal's structure and ground state.", "Er is calculated as trivalent, with its 4f electrons held in the core, so their moment and levels are left out. Its PAW file is pslibrary's, regenerated with an added f projector that was set by agreement with VASP.", "The ground state's values with spin–orbit coupling are our DFT code's without it, plus the changes that VASP finds in r²SCAN, since our DFT code can't add it with our PAW files that hold 4f electrons in the core."], "caution": "The crystal's structure or ground state is in some doubt; see the notes after the results.", "values": {"band_gap_eV": 1.92, "gap_type": "indirect", "valence_top_at": "zone-boundary point k = (0, 0, 1.5)", "conduction_bottom_at": "zone-boundary point k = (0, 0.5, 1)", "least_direct_gap_eV": 3.25, "least_direct_gap_at": "zone-boundary point k = (0, 0, 1.5)", "band_gap_with_spin_orbit_eV": 1.8, "least_direct_gap_with_spin_orbit_eV": 3.13}, "structure": {"cell": {"a": 3.945, "c": 22.391}, "sites": [["Tl", "3a", 0, 0, 0], ["Er", "3b", 0, 0, 0.5], ["S", "6c", 0, 0, 0.2326]], "relaxed_in": "r²SCAN+rVV10", "starting_structure": "a measured one from the Crystallography Open Database"}, "ground_state": {"method": "r²SCAN+rVV10", "program": "our DFT code", "energy_above_hull_meV_per_atom": 0, "band_gap_eV": 1.59, "band_gap_with_spin_orbit_eV": 1.47, "magnetic_order_without_4f_moments": "none"}, "notes_on_the_results": {"notes": ["The gap with spin–orbit coupling is HSE06's, less the 0.12 eV that the coupling takes from the gap in VASP's r²SCAN on this structure. That is only an estimate, and may be too wide, since VASP's band edges weren't searched for. The least direct gap with it is estimated in the same way. The coupling can't be added in our DFT code, since our PAW files with 4f electrons in the core are only scalar-relativistic.", "The remaining notes are on the crystal's structure and ground state.", "The ground state's band edges weren't searched for again with spin–orbit coupling, so its gap with that may be too wide."]}, "run_times": {"this_property": ["Our DFT code, HSE06 single point with band energies, 2 runs (4 atoms, 100 k-points): 11 s (bands at 1 k-point) and 26 s (bands at 3 k-points) on 16 vCPUs (AMD EPYC)."]}}